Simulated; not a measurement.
{"formula": "N2TeS2", "space_group": "C2/m", "property": "phonon spectrum", "method": {"name": "harmonic phonons by finite displacements in r²SCAN+rVV10", "program": "Our DFT code for the forces and phonopy 4.13 for the interpolation, with our own scripts for the force constants and sums", "known_error": "In our tests of r²SCAN, 11 of 136 crystals with a measured structure had an imaginary mode, and in 7 crystals whose lowest mode was at 20i to 73i cm⁻¹, VASP's lay within 9 cm⁻¹ of it."}, "notes": ["The force constants are from frozen waves at 6 distinct wavevectors, on a superlattice that is at least 7 Å across.", "The LO–TO splitting is from Born charges and ε∞ found by perturbation theory in our DFT code with r²SCAN.", "The zone's boundary is listed only where a wave doubles the cell.", "The dispersion's lines are in the reciprocal axes of the conventional cell, and run from Γ up to the wave that doubles the primitive cell. A point with * is interpolated, which is least sure for the lowest branches, and can make a real mode imaginary. At ζ = 0 the longitudinal modes have their shift for that direction. On a superlattice under 10 Å across, a low mode with * can be off by half or more, as one was in our test of HfVGe.", "A negative frequency is an imaginary one.", "Wavevectors q are in the reciprocal axes of the conventional cell.", "The values leave out spin–orbit coupling.", "The remaining notes are on the crystal's structure and ground state.", "Without spin–orbit coupling, a narrow gap in r²SCAN+rVV10 of a compound of Sb, Te, Hg or Tl can be too wide as well as too narrow."], "caution": "Some of these results are doubtful; see the notes after them.", "structure": {"cell": {"a": 6.567, "b": 3.785, "c": 10.066, "beta": 109.91}, "sites": [["N", "4i", 0.4575, 0, 0.5382], ["Te", "2a", 0, 0, 0], ["S", "4i", 0.248, 0, 0.8368]], "relaxed_in": "r²SCAN+rVV10", "starting_structure": "a calculated one from the Alexandria database"}, "values": {"has_imaginary_modes": true, "most_imaginary_frequency_cm-1": -80, "most_imaginary_at": "q = (1, 0, 1/2)", "highest_frequency_cm-1": 2403, "optical_frequencies_at_gamma_cm-1": [20, 27, 57, 64, 77, 84, 118, 236, 237, 274, 306, 2400], "frequencies_at_zone_boundary_cm-1": {"q = (1, 0, 1/2)": [-80, -67, 30, 62, 70, 79, 85, 100, 102, 155, 216, 222, 254, 267, 2403], "q = (1/2, 1/2, 1/2)": [-79, -66, 40, 44, 63, 84, 96, 102, 110, 155, 216, 223, 254, 267, 2401], "q = (1/2, 1/2, 0)": [-78, -68, 42, 42, 69, 81, 94, 100, 109, 155, 216, 223, 254, 267, 2401], "q = (1, 0, 0)": [-78, -67, 21, 62, 68, 79, 85, 102, 103, 155, 216, 222, 254, 267, 2402], "q = (0, 0, 1/2)": [8, 11, 24, 33, 41, 48, 50, 71, 88, 119, 236, 237, 274, 308, 2401]}, "dispersion_cm-1": {"(ζ, 0, 0)": {"ζ = 0": [0, 0, 0, 27, 35, 64, 77, 84, 118, 236, 237, 264, 274, 306, 2400], "ζ = 1/4*": [-27, 20, 35, 39, 48, 69, 75, 87, 115, 234, 249, 269, 291, 305, 2401], "ζ = 1/2*": [-48, -45, 37, 50, 69, 71, 85, 93, 111, 228, 228, 265, 272, 304, 2401], "ζ = 3/4*": [-71, -59, 30, 59, 66, 80, 93, 95, 104, 177, 220, 241, 260, 279, 2402], "ζ = 1": [-78, -67, 21, 62, 68, 79, 85, 102, 103, 155, 216, 222, 254, 267, 2402]}, "(0, ζ, 0)": {"ζ = 0": [0, 0, 0, 20, 44, 57, 77, 84, 118, 236, 237, 269, 274, 306, 2400], "ζ = 1/4*": [-40, 32, 44, 44, 71, 92, 113, 132, 158, 172, 232, 255, 287, 300, 2400], "ζ = 1/2*": [-63, -42, 32, 48, 60, 66, 95, 105, 114, 134, 217, 236, 253, 257, 2401], "ζ = 3/4*": [26, 35, 41, 58, 64, 84, 91, 102, 148, 162, 173, 177, 237, 251, 2402], "ζ = 1": [-78, -67, 21, 62, 68, 79, 85, 102, 103, 155, 216, 222, 254, 267, 2402]}, "(0, 0, ζ)": {"ζ = 0": [0, 0, 0, 20, 27, 57, 64, 77, 84, 118, 236, 237, 274, 308, 2400], "ζ = 1/8*": [4, 5, 9, 21, 28, 57, 62, 76, 85, 118, 236, 237, 274, 308, 2401], "ζ = 1/4*": [7, 9, 17, 26, 32, 55, 58, 74, 87, 118, 236, 237, 274, 308, 2401], "ζ = 3/8*": [8, 10, 22, 31, 37, 52, 52, 72, 88, 118, 236, 237, 274, 308, 2401], "ζ = 1/2": [8, 11, 24, 33, 41, 48, 50, 71, 88, 119, 236, 237, 274, 308, 2401]}}, "density_of_states": {"bin_width_cm-1": 200, "percent_of_modes": [58, 26, 0, 0, 0, 0, 0, 0, 0, 0, 0, 0, 7], "percent_imaginary": 9.5}, "mean_frequency_cm-1": null, "zero_point_energy_meV_per_atom": null, "vibrational_entropy_J_per_K_mol_atoms": null, "isochoric_heat_capacity_J_per_K_mol_atoms": null}, "ground_state": {"method": "r²SCAN+rVV10", "program": "our DFT code", "energy_above_hull_meV_per_atom": 68, "magnetic_order": "none"}, "notes_on_the_results": {"notes": ["There are imaginary modes at 4 of the 6 wavevectors that were calculated. The lowest calculated mode is 80i cm⁻¹ at q = (1, 0, 1/2). It has 50% of its kinetic energy on Te and 43% on S, and moves the atoms mostly along b. S moves furthest. So the crystal would distort at 0 K, unless zero-point motion prevents it. Heat can make such a structure stable, which harmonic phonons can't show.", "The optical frequencies at Γ are without the shift of the longitudinal modes, which takes none above the highest.", "The sums over the modes don't count as values, since they need every mode to be real. With every imaginary mode, which is 9.5% of all, taken as a real one of the same size, the sums over the zone give a mean frequency of 281 cm⁻¹, a zero-point energy of 52.2 meV per atom, and at 298 K an entropy of 40.8 and a heat capacity of 22.3 J/(K·mol of atoms). The lowest gap in the spectrum runs from 309 to 2400 cm⁻¹."]}, "run_times": {"this_property": ["Our DFT code, r²SCAN+rVV10 single point, 49 runs: from 5 s (5 atoms, 512 k-points) to 34 s (10 atoms, 256 k-points) on 16 vCPUs, summing to 15 min.", "Our DFT code, r²SCAN DFPT permittivity and Born charges with their ground state (5 atoms, 192 k-points, further k-points of its own for the field's response): 32 s on 16 vCPUs (Intel Xeon).", "phonopy, phonon spectrum and thermal properties from given force constants (5 atoms): 1 s on 4 vCPUs (AMD EPYC).", "phonopy, phonon density of states from given force constants (5 atoms): 2 s on 4 vCPUs (AMD EPYC).", "phonopy, phonon dispersion from given force constants (5 atoms): 1 s on 4 vCPUs (AMD EPYC).", "Together these used 4.0 vCPU-hours."]}}